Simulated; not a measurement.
{"formula": "Eu3InO6", "space_group": "Cmc2_1", "property": "Bader charges", "method": {"name": "r²SCAN, with Bader's analysis of the density", "program": "our DFT code", "known_error": "In our tests on over 100 crystals, our DFT code's and VASP's mean charges of an element differed by 0.01 e in the median, and by about 0.3 e at most, in perchlorates, where our DFT code's match a calculation with all the electrons."}, "notes": ["A Bader charge is not an oxidation state: in a salt it's usually smaller, and in an alloy it also counts how the atoms share the space.", "Our own script averages the atoms' charges, and gives any maximum of the density on a bond between two like atoms of a non-metal or metalloid to those atoms.", "The remaining notes are on the crystal's structure and ground state.", "r²SCAN puts Eu's filled 4f levels too high, which narrows the gap of a compound of divalent Eu or closes it, and its volume can be 5% too small. It also binds trivalent Eu too weakly, by about 0.6 eV for each Eu atom beyond its usual error, in our test against measurement.", "Beside the open 4f shell of trivalent Ce, Eu or Yb, the gap in r²SCAN usually opens at the 4f levels, and was 4 to 8 times too narrow in our tests on five oxides.", "r²SCAN can choose the wrong magnetic order, or give one to a crystal that really has none."], "caution": "The crystal's structure or ground state is in some doubt; see the notes after the results.", "structure": {"cell": {"a": 9.067, "b": 11.415, "c": 5.658}, "sites": [["Eu", "4a", 0, 0.1032, 0], ["Eu", "8b", 0.196, 0.393, 0.0467], ["In", "4a", 0, 0.3183, 0.5688], ["O", "4a", 0, 0.2814, 0.22], ["O", "4a", 0, 0.473, 0.7625], ["O", "8b", 0.1612, 0.2346, 0.7711], ["O", "8b", 0.1603, 0.0172, 0.2738]], "relaxed_in": "r²SCAN", "starting_structure": "a guess, made by putting other elements into a known structure and scaling its cell"}, "values": {"mean_charges_e": {"Eu": 2.07, "In": 1.77, "O": -1.33}, "mean_basin_volumes_Å3": {"Eu": 15.1, "In": 15.0, "O": 14.3}}, "ground_state": {"method": "r²SCAN", "program": "our DFT code", "energy_above_hull_meV_per_atom": 51, "magnetic_order": "ferromagnetic"}, "notes_on_the_results": {"notes": ["The remaining notes are on the crystal's structure and ground state.", "Another structure of this formula, one built by analogy in space group R-3, lies 16 meV per atom below the crystal.", "Its Eu has a moment of about 6 μB, which marks it as trivalent, or nearly so. The real trivalent ion has no moment in its ground state, since its orbital moment, which is left out here, cancels its spin. r²SCAN also puts its one empty majority-spin 4f level at or just above the Fermi level, which closes any real gap or makes it far too narrow."]}, "run_times": {"this_property": ["Our DFT code, r²SCAN single point with Bader charges (20 atoms, 128 k-points, spin-polarised): 2.1 min on 16 vCPUs (Intel Xeon)."]}}